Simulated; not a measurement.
{"formula": "CuSO4", "space_group": "Pnma", "property": "the electronic and static permittivities, Born charges and optical vibrations at Γ", "method": {"name": "the dielectric response, starting from the crystal as relaxed in r²SCANh", "program": "our DFT code", "run_in": "PBEsol+U", "as_run": ["Perturbation theory here doesn't take r²SCANh with spin, so the crystal was relaxed again in PBEsol+U, with a U of 7 eV on Cu. Its cell is then 0.8% larger, and its gap on the k-mesh is 1.71 eV."], "in_general": "Perturbation theory gives the electronic permittivity and Born charges, without dispersion corrections. Where it can't take the ground state's functional, the crystal is relaxed in another. Harmonic vibrations give the ions' part. Against measurements, r²SCAN's electronic permittivity was typically 5% off (HSE06's 2%), at worst 31% high or 66% low, and the top frequency 3%. Across 120 crystals, r²SCAN's static permittivity was typically 4% off below 20, and 21% above. Our DFT code gives the electrons' response and force constants. A repeat uses VASP. Our own scripts take slopes where VASP gives only forces or Berry phases, impose symmetry and sum rules, find the modes, and apply Gonze and Lee's formulas.", "caveats": ["In our tests on other crystals, without a U, PBEsol's electronic permittivity was typically 10% above measurement, and more at narrow gaps."]}, "notes": ["Our DFT code calculated the response to a field and the vibrations at Γ by perturbation theory in PBEsol+U, for the relaxed crystal, in its magnetic order."], "structure": {"cell": {"a": 8.38, "b": 6.661, "c": 4.846}, "sites": [["Cu", "4a", 0, 0, 0], ["S", "4c", 0.1836, 0.25, 0.4482], ["O", "4c", 0.1296, 0.25, 0.7323], ["O", "4c", 0.3647, 0.25, 0.4358], ["O", "8d", 0.1328, 0.0663, 0.3066]], "relaxed_in": "r²SCANh", "starting_structure": "a measured one from the Crystallography Open Database"}, "values": {"electronic_permittivity": 3.76, "static_permittivity": 8.6, "refractive_index": 1.939, "birefringence": 0.058, "lowest_optical_vibration_at_Γ_in_cm⁻¹": 63, "highest_vibration_at_Γ_without_the_longitudinal_shift_in_cm⁻¹": 1165, "highest_vibration_at_Γ_with_the_longitudinal_shift_in_cm⁻¹": 1249}, "notes_on_the_results": {"notes": ["Perturbation theory here doesn't take r²SCANh with spin, so the crystal was relaxed again in PBEsol+U, with a U of 7 eV on Cu. Its cell is then 0.8% larger, and its gap on the k-mesh is 1.71 eV. In our tests on other crystals, without a U, PBEsol's electronic permittivity was typically 10% above measurement, and more at narrow gaps.", "Electronic permittivity ε∞, with the ions held: 3.84 along a, 3.82 along b and 3.61 along c, with a mean of 3.76. Well below the gap and above the vibrations, the mean gives a refractive index of 1.939, and the birefringence is 0.058.", "Born charges in e, as means over directions: Cu +2.38 (principal values +2.04, +2.41 and +2.69), S +4.09 (principal values +3.72, +3.91 and +4.65), O1 −1.58 (principal values −2.65, −1.17 and −0.91), O2 −1.74 (principal values −3.03, −1.40 and −0.77), O3 −1.58 (principal values −2.99, −0.92 and −0.84).", "Static permittivity, with the ions free and the cell held: 9.12 along a, 8.87 along b and 7.95 along c, with a mean of 8.65. Of the 4.89 that the ions add to the mean, 0.70 comes from the vibration at 130 cm⁻¹ (kinetic energy 59% Cu and 35% O), 0.67 from that at 68 cm⁻¹ (91% Cu) and 0.60 from that at 148 cm⁻¹ (77% Cu and 20% O). The polar vibrations' mean frequency, weighted by what each adds and taken over inverse squares, is 132 cm⁻¹.", "Optical vibrations at Γ, without the longitudinal shift, run from 63 to 1165 cm⁻¹, and number 69. The lowest one's kinetic energy is 95% Cu, and the highest one's 55% O and 45% S. With the field that a long polar wave brings, the highest frequency in any direction is 1249 cm⁻¹."]}, "run_times": {"this_calculation": ["Our DFT code, PBEsol+U single point, 4 runs (24 atoms, spin-polarised): from 11 s (24 k-points, light settings) to 26 s (36 k-points) on 4 vCPUs (AMD EPYC), summing to 68 s.", "Our DFT code, PBEsol+U single point (24 atoms, 144 k-points, spin-polarised): 27 s on 16 vCPUs (AMD EPYC).", "Our DFT code, PBEsol+U search for the lowest filling of the orbitals, 2 runs (24 atoms, 12 k-points, spin-polarised, light settings): 7 to 30 s each on 4 vCPUs (AMD EPYC).", "Our DFT code, PBEsol+U relaxation (24 atoms, 36 k-points, spin-polarised, 8 steps): 69 s on 16 vCPUs (AMD EPYC).", "Our DFT code, PBEsol+U single point with band energies, 3 runs (24 atoms, 144 k-points, spin-polarised): from 22 s (bands at 10 k-points) to 35 s (bands at 96 k-points) on 16 vCPUs (AMD EPYC), summing to 83 s.", "Our DFT code, PBEsol+U DFPT Γ-point phonons, permittivity and Born charges with their ground state (24 atoms, 60 k-points, 240-point k-mesh for the field's response in a reduced basis, spin-polarised): 28 min on 16 vCPUs (AMD EPYC).", "Together these used 8.2 vCPU-hours."]}}